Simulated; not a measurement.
{"formula": "Ba2RuH6", "space_group": "Fm-3m", "property": "effective masses", "method": {"name": "r²SCAN without spin–orbit coupling or phonons, as the bare bands' conductivity masses, averaged over each edge's carriers at 300 K", "program": "The DFT code and BoltzTraP2 26.3.1"}, "notes": ["The distance to the next band is the least at one k-point, among the states within 0.1 eV of the edge.", "Spin–orbit coupling splits a degenerate valence top, and in our tests on nine cubic crystals made the holes' density-of-states mass 1.8 times lighter.", "The remaining notes are on the crystal's structure and ground state.", "The gap in r²SCAN is typically 20 to 30% too narrow, by our tests."], "caution": "Some of these results are doubtful; see the notes after them.", "values": {"electron_mass_mₑ": 1.2, "electron_density_of_states_mass_mₑ": 3.8, "effective_density_of_conduction_states_at_300_K_per_cm3": 1.8e+20, "conduction_bottom_at": "X", "distance_to_the_next_conduction_band_eV": 0.64, "hole_mass_mₑ": 6.2, "hole_density_of_states_mass_mₑ": 12, "effective_density_of_valence_states_at_300_K_per_cm3": 1.1e+21, "valence_top_at": "Γ", "distance_to_the_next_valence_band_eV": 0.0}, "structure": {"cell": {"a": 8.031}, "sites": [["Ba", "8c", 0.25, 0.25, 0.25], ["Ru", "4a", 0, 0, 0], ["H", "24e", 0.2151, 0, 0]], "relaxed_in": "r²SCAN", "starting_structure": "a calculated one from the Materials Project"}, "ground_state": {"method": "r²SCAN", "program": "dft", "energy_above_hull_meV_per_atom": 0, "magnetic_order": "none"}, "notes_on_the_results": {"notes": ["Three bands meet at the valence top."], "on_the_method": {"known_error": "We have no test on bands as narrow as its holes', whose masses depend strongly on the functional, and whose real carriers often hop as small polarons."}}, "run_times": {"this_property": ["r²SCAN single point with band energies, 3 runs (9 atoms, 4×4×4 k-mesh): from 5 s (bands at 22 k-points) to 8 s (bands at 107 k-points) on 4 vCPUs (AMD EPYC), summing to 20 s.", "r²SCAN single point with band energies, 2 runs (9 atoms, 4×4×4 k-mesh, bands at 320 k-points): 6 to 8 s each on 16 vCPUs (AMD EPYC).", "BoltzTraP2, band interpolation and Boltzmann transport (9 atoms, 4 bands, 269 irreducible k-points): 8 s on 4 vCPUs (AMD EPYC).", "Together these used 5.6 vCPU-minutes."]}}